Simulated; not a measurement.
{"formula": "IrAsS", "space_group": "Pca2_1", "property": "spin–orbit splittings at the band edges", "method": {"name": "r²SCAN with spin–orbit coupling", "program": "dft", "known_error": "In our tests on 11 semiconductors with no atom heavier than tellurium, r²SCAN's split-off energies were typically 5% under the measured ones (in Carrier and Wei, arXiv:cond-mat/0403409), while its gaps are usually too narrow, and its spin splittings have had only one test against measurement (Sakano et al., arXiv:1205.3005)."}, "notes": ["The bands, and so the gap, were made self-consistent with spin–orbit coupling, with no atom moved.", "The ground state's gap with the coupling is from another run, whose band edges were sought in another way.", "Coordinates of k are in the reciprocal axes of the conventional cell.", "The remaining notes are on the crystal's structure and ground state.", "The gap in r²SCAN is typically 20 to 30% too narrow, by our tests."], "values": {"r²SCAN_gap_without_the_coupling_eV": 1.67, "r²SCAN_gap_with_the_coupling_eV": 1.6, "valence_top_at": "near k = (0.4, 0.5, 0)", "conduction_bottom_at": "near k = (0.02, 0, 0)", "valence_spin_splitting_meV": 110, "conduction_spin_splitting_meV": 11, "conduction_spin_splitting_coefficient_α_eV_Å": 0.24}, "structure": {"cell": {"a": 5.811, "b": 5.815, "c": 5.807}, "sites": [["Ir", "4a", 0.0015, 0.2459, 0], ["As", "4a", 0.1167, 0.6336, 0.1162], ["S", "4a", 0.1129, 0.1355, 0.3871]], "relaxed_in": "r²SCAN", "starting_structure": "a calculated one from the Open Quantum Materials Database"}, "ground_state": {"method": "r²SCAN", "program": "dft", "energy_above_hull_meV_per_atom": 0, "magnetic_order": "none"}, "notes_on_the_results": {"notes": ["Without the coupling, neither edge is a threefold level that lies clear of the other bands, so no split-off energy is given.", "Spins at the valence edge: the band's two branches lie 106 meV apart. The edge lies 0.113 Å⁻¹ from the zone-boundary point k = (0.5, 0.5, 0), where time reversal makes them meet, and 72 meV higher than the band there. The mean of the two branches is higher at the edge too, and without the coupling the edge already lies 0.15 Å⁻¹ from that point. So it has been moved by something besides the splitting, and no linear coefficient describes it. Close to that point the band's branches part by 2αk, with α of 1.21 eV Å along [1 0 0] and next to nothing across it, which doesn't count as the edge's.", "Spins at the conduction edge: the band's two branches lie 11 meV apart. The edge lies 0.022 Å⁻¹ from Γ, where time reversal makes them meet, and 2.4 meV lower than the band there. Near Γ they part by 2αk, with a linear coefficient α of 0.24 eV Å along [1 0 0] and next to nothing across it. The spins keep mostly to one axis, along [0 1 0]. Their component along it makes up 99% of their squared length, with each direction of k weighted by its splitting squared. Rashba's pattern makes up 62% of the spins' squared length, with the same weights."]}, "run_times": {"this_property": ["r²SCAN+SOC single point with band energies (12 atoms, 54 k-points, with a search for the band edges over many further k-points): 57 s on 16 vCPUs (AMD EPYC)."]}}